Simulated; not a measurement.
{"formula": "Ti6AuGa", "space_group": "Pm-3", "property": "a calculation that gave no result", "of": {"calculation": "a slab", "settings": {"faces": 3, "most_electrons": 2100, "hybrid_electrons": 1200, "states": true, "thickness": 12, "hybrid": false}, "face": "(1 0 0)", "cut": "2 of 2"}, "method": {"name": "a slab, for the crystal as relaxed in r²SCAN", "program": "dft"}, "caution": "Some of these results are doubtful; see the notes after them.", "structure": {"cell": {"a": 5.074}, "sites": [["Ti", "6f", 0.2486, 0, 0.5], ["Au", "1a", 0, 0, 0], ["Ga", "1b", 0.5, 0.5, 0.5]], "relaxed_in": "r²SCAN", "starting_structure": "a calculated one from the Open Quantum Materials Database"}, "ground_state": {"method": "r²SCAN", "program": "dft", "energy_above_hull_meV_per_atom": 0, "magnetic_order": "antiferromagnetic", "kind_of_order_is_decided_in_this_method": false}, "notes_on_the_results": {"notes": ["Those differ slightly, which adds to the error of any difference between the runs, and can by itself fail a check.", "The slab of (1 0 0) gave no values. A run needed more time or memory than it was given.", "The remaining notes are on the crystal's structure and ground state.", "The magnetic order is undecided, since the lowest states are too close to rank with confidence. DFT often gives a metal weak moments that the real one lacks, so this one's may not be real."]}, "run_times": {"this_calculation": ["The learned potential PET-OMat, first guess at the structure, which DFT may not use (16 atoms): 10 s on 4 vCPUs (AMD EPYC).", "The learned potential PET-OMat, screening and relaxations of candidate slabs, 4 runs (at most 96 atoms): from 25 s to 79 s (both of those: 1 face) on 16 vCPUs, summing to 3.6 min.", "r²SCAN relaxation in a fixed cell, 3 runs (spin-polarised, cell with vacuum): from 9.7 min (48 atoms, 36 k-points, 6 steps) to 22 min (64 atoms, 24 k-points, 7 steps) on 16 vCPUs, summing to 46 min.", "r²SCAN relaxation in a fixed cell (64 atoms, 18 k-points, spin-polarised, cell with vacuum, 8 steps): 40 s on one H100 GPU.", "r²SCAN single point, 3 runs (spin-polarised, cell with vacuum): from 5.9 min (48 atoms, 64 k-points) to 15 min (64 atoms, 44 k-points) on 16 vCPUs (Intel Xeon), summing to 28 min.", "r²SCAN single point (16 atoms, 832 k-points, spin-polarised): 2.9 min on 4 vCPUs (Intel Xeon).", "r²SCAN single point, 5 runs (spin-polarised): from 6 s (16 atoms, 880 k-points) to 26 s (64 atoms, 40 k-points, cell with vacuum) on one H100 GPU, summing to 62 s.", "r²SCAN relaxation in a fixed cell, unfinished (96 atoms, 16 k-points, spin-polarised, cell with vacuum): 5.0 h on 32 vCPUs (Intel Xeon).", "r²SCAN relaxation in a fixed cell, with its SCF unconverged (32 atoms, 48 k-points, spin-polarised, cell with vacuum): 70 s on one H100 GPU.", "r²SCAN relaxation in a fixed cell (32 atoms, 48 k-points, spin-polarised, cell with vacuum, 6 steps): 1.9 h on 32 vCPUs (Intel Xeon).", "Together these used 241 vCPU-hours and 2.9 min of an H100."]}}